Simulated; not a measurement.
{"formula": "AuSnGeAs", "space_group": "R3m", "property": "band gap", "method": {"name": "HSE06, without phonons or spin–orbit coupling, but for the values that name the coupling", "program": "dft", "known_error": "In our tests HSE06 closed several narrow gaps, of up to 0.3 eV, and an optical one of 0.75 eV. A zero can also be false where the real crystal has a lower symmetry."}, "structure": {"cell": {"a": 3.855, "c": 23.494}, "sites": [["Au", "3a", 0, 0, 0], ["Sn", "3a", 0, 0, 0.3967], ["Ge", "3a", 0, 0, 0.8955], ["As", "3a", 0, 0, 0.5139]], "relaxed_in": "r²SCAN+rVV10", "starting_structure": "a calculated one from the Alexandria database"}, "values": {"band_gap_eV": 0.0, "band_gap_with_spin_orbit_eV": 0.0}, "ground_state": {"method": "r²SCAN+rVV10", "program": "dft", "energy_above_hull_meV_per_atom": 126, "band_gap_eV": 0.0, "band_gap_with_spin_orbit_eV": 0.0, "magnetic_order": "none"}, "notes_on_the_results": {"notes": ["When HSE06 is made self-consistent with spin–orbit coupling, there is still no gap.", "The remaining notes are on the crystal's structure and ground state.", "The crystal's relaxation began in space group Cm with 4 atoms in the primitive cell, and ended within 0.03 Å of the higher symmetry of space group R3m."]}, "run_times": {"this_property": ["HSE06 single point with band energies (4 atoms, 144 k-points, bands at 9 k-points): 19 s on 16 vCPUs (AMD EPYC).", "r²SCAN+SOC single point with band energies (4 atoms, 288 k-points, with a search for the band edges over many further k-points): 28 s on 16 vCPUs (Intel Xeon).", "HSE06+SOC single point with band energies (4 atoms, 144 k-points, bands at 4 k-points): 2.0 min on 16 vCPUs (AMD EPYC).", "r²SCAN single point (4 atoms, 100 k-points): 11 s on 4 vCPUs (Intel Xeon).", "r²SCAN single point (4 atoms, 2,268 k-points): 17 s on 16 vCPUs (AMD EPYC).", "r²SCAN single point with band energies (4 atoms, 500 k-points, bands at 574 k-points): 6 s on 16 vCPUs (AMD EPYC).", "Together these used 51 vCPU-minutes."]}}